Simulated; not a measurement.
{"formula": "YRh6Ge3Si", "space_group": "P-6m2", "property": "optical response and colour of a metal", "method": {"name": "r²SCAN", "program": "dft", "known_error": "In our tests on 21 metals, its reflectance near 633 nm missed the measured one by 4 percentage points in the median, but by 19 to 28 in copper, TiN and AuAl₂, and in an earlier test by 38 in VN."}, "notes": ["The spectrum is that of independent particles, without local fields or spin–orbit coupling. The free electrons' damping isn't calculated, but taken as 0.1 eV. The transitions between bands are smeared by 0.1 eV, and their lifetimes, which would smooth peaks and dips, are left out.", "A reflectance is a flat surface's at normal incidence, and the colour is that of its mirror reflection in daylight. They and ε are means over polarisations. The film is free-standing and has that mean ε, and the sunlight is AM1.5G. The sphere is far smaller than the wavelength, and a value for a range is a mean over photon energy.", "The lowest plasmon is taken as the first energy at which ε₁ rises through zero with an ε₂ under 2, or under 5 if that zero is sharp. The strongest peak of energy loss can lie far higher. Over 8 eV ε₁ often grazes zero, so the plasmon can be many eV wide, and another zero could have counted. Its energy hasn't been tested against measurement."], "structure": {"cell": {"a": 7.101, "c": 3.798}, "sites": [["Y", "1a", 0, 0, 0], ["Rh", "3j", 0.5306, 0.4694, 0], ["Rh", "3k", 0.2023, 0.7977, 0.5], ["Ge", "3k", 0.8032, 0.1968, 0.5], ["Si", "1c", "1/3", "2/3", 0]], "relaxed_in": "r²SCAN", "starting_structure": "a guess, made by putting other elements into another crystal's structure, and relaxing or resizing it with learned potentials"}, "values": {"unscreened_plasma_energy_of_free_electrons_eV": 3.25, "least_unscreened_plasma_energy_over_polarisations_eV": 3.15, "polarisation_of_plasmon_and_onset": "none, as they are those of the mean ε", "lowest_plasmon_eV": 19.75, "interband_onset_eV": null, "reflectance_percent": {"450 nm": 52, "550 nm": 49, "633 nm": 55, "650 nm": 56}, "permittivity_at_633_nm": {"ε1": 1.2, "ε2": 22}, "interband_ε2": {"0.5 eV": 39, "0.75 eV": 38, "1 eV": 36, "1.25 eV": 29, "1.5 eV": 28, "2 eV": 21, "3 eV": 15, "5 eV": 9.3}, "colour_CIELAB": {"L*": 76, "a*": 4, "b*": -1, "C*": 4}, "sunlight_absorbed_by_an_opaque_piece_percent": 45, "daylight_through_a_10_nm_film_percent": 24, "width_of_hyperbolic_range_eV": 0.0, "absorption_of_a_small_sphere_in_water_um2_per_um3": {"400 to 700 nm": 14, "700 to 1350 nm": 4.5}, "mean_interband_ε2_from_800_to_2500_nm": 34}, "ground_state": {"method": "r²SCAN", "program": "dft", "energy_above_hull_meV_per_atom": 0, "magnetic_order": "none"}, "notes_on_the_results": {"notes": ["The free electrons' plasma energy is 3.25 eV (3.2 across c and 3.4 along c). The mean ε₁ first rises through zero at 0.51 eV, but with an ε₂ of 47 that is too damped to count as a plasmon. The lowest zero that is sharp, or has little loss, is the plasmon at 19.75 eV.", "The mean ε₂ of the transitions between bands is already over 1 at 0.3 eV, the lowest energy that is looked at, so no onset is given. A clear window, in which it stays under 1 just above the plasmon, is looked for only where the plasmon lies under 5 eV.", "At 633 nm, by axis, ε is −2.4 + 20i across c and 8.3 + 25i along c. Depending on the polarisation, it reflects 56% across c and 53% along c, a contrast of 3 points.", "The absorption of a small sphere of it in water has no strong, clear peak between 0.5 and 5 eV, but rises to 47 μm² per μm³ by 5 eV. The sphere's plasmon needs ε₁ near −3.5 and a small ε₂.", "From 5.02 eV to 5.95 eV, ε₁ is negative for one polarisation and positive for another, and that is the widest of several such stretches. But to count as hyperbolic it has to be larger in size than ε₂ in both, and no such range is 0.05 eV wide. Within that stretch it comes nearest at 5.76 eV, where ε is 1.1 + 8.1i across c and −1.4 + 7.6i along c."]}, "run_times": {"this_property": ["r²SCAN single point with independent-particle optics (11 atoms, 432 k-points, 167 bands, k·p interpolation between the k-points): 2.3 min on 4 vCPUs (AMD EPYC)."]}}